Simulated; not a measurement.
{"material": "Nb on F-terminated diamond(110)", "family": "contacts to diamond", "design": {"semiconductor": "diamond", "face": "(110)", "contact": "Nb", "termination": "F"}, "name": "Nb on F-terminated diamond(110)", "semiconductor": "diamond", "semiconductor_face": "(110)", "contact": "Nb", "contact_structure": "bcc", "contact_space_group": "Im-3m", "spin": "none, so any magnetic order is left out", "terminating_element": "F", "segregated_element": null, "method": "Periodic cells of alternating semiconductor and contact, each with two interfaces and its own orientation of the contact, which takes the strain. The learned potential PET-MAD chose each cell's endings and arrangement. Our DFT code then relaxed all but the semiconductor's middle in r²SCAN (PAW, 480 eV). A barrier joins r²SCAN's Fermi level to the bulk's HSE06 band edges through the electrostatic potential in that middle, with spin–orbit coupling in the valence edge. It and the interface energy are means of the cell's two interfaces. The interface energy is against the bulk semiconductor and the strained contact, whose strain energy is the learned potential's, at the chemical potentials given, which are in the middle of any range that is left free, and against the pure element for any added atoms. That with no reservoir has each cell at the potentials that favour it least, of those that the two crystals allow. A relaxation has settled once its forces are under 0.12 eV/Å and the next step promises under 0.03 eV, or once they are under 0.35 eV/Å and two steps have gained under 0.03 eV.", "check_against_measurements": {"summary": "This method failed its comparison with measurements on such contacts. Against published hole barriers of 38 contacts on bare or terminated diamond, it was 0.62 eV off (root mean square), and 0.31 eV too high on average. The difference between two contacts or terminations was 0.66 eV off, which ties with the 0.67 eV of predicting none. Compounds and interface energies are unchecked. That comparison came before terminated faces were made to keep their order, and a rerun of most of those cases was no better. The calculated gap is 5.30 eV, against a measured 5.47 (as quoted by Baumann and Nemanich, Journal of Applied Physics 83, 2072, 1998). So these values are this method's, and aren't known to be a real contact's.", "properties": {}}, "notes": ["the interface energy includes the added atoms' binding, against their own gas or crystal, so it can be negative", "every interface is clean and at 0 K; the search lets the outer 3 to 4 Å of each crystal mix, which for a reactive metal can take up most or all of the contact, as that may be only 11 Å thick", "the search is short and can miss the lowest arrangement, and the barriers have no image lowering or band bending", "the k-mesh is shifted to leave out the zone's centre, so states at a band's very edge aren't sampled; a negative barrier means that the Fermi level lies in the band, and its size is rough", "VASP supplied the band edges' small steps from the k-mesh to the true extrema, and the spin–orbit shift", "each face has one terminating atom for each of its outer atoms, and the search favoured arrangements that keep that layer on it under the contact"], "caution": "Some of these results are doubtful; see the notes after them.", "electron_barrier_eV": 0.73, "hole_barrier_eV": 4.56, "hse06_band_gap_eV": 5.3, "interface_energy_J_per_m2": -2.42, "interface_energy_with_no_reservoir_J_per_m2": -2.42, "values_are": "means over the cells", "cells_without_a_result": 0, "barrier_standard_error_eV": 0.23, "barrier_standard_error_is": "from these cells' scatter", "chemical_potentials_against_the_elements_eV": {"C": 0.0, "Nb": 0.0}, "cells": [{"contact_face": "(100)", "contact_strains_percent": [2.3, -3.6], "area_angstrom2": 53.8, "formula": "C144F24Nb40", "electron_barrier_eV": 0.29, "hole_barrier_eV": 5.01, "interface_energy_J_per_m2": -2.25, "k_mesh": [4, 4, 1], "largest_force_eV_per_angstrom": 0.154, "relaxation_settled": true, "thickest_mixed_layer_angstrom": 0.0, "contact_atoms": 40, "contact_atoms_over_3.6_angstrom_from_the_semiconductors": 40, "structure_from_the_learned_potential": {"lattice_angstrom": [[0.0, 7.121, 0.0], [-7.553, 0.0, 0.0], [-1.571, -1.319, 32.187]], "species": ["Nb", "Nb", "Nb", "Nb", "Nb", "Nb", "Nb", "Nb", "Nb", "Nb", "F", "F", "F", "F", "F", "F", "F", "F", "F", "F", "F", "F", "C", "C", "C", "C", "C", "C", "C", "C", "C", "C", "C", "C", "C", "C", "C", "C", "C", "C", "C", "C", "C", "C", "C", "C", "C", "C", "C", "C", "C", "C", "C", "C", "C", "C", "C", "C", "C", "C", "C", "C", "C", "C", "C", "C", "C", "C", "C", "C", "C", "C", "C", "C", "C", "C", "C", "C", "C", "C", "C", "C", "C", "C", "C", "C", "C", "C", "C", "C", "C", "C", "C", "C", "C", "C", "C", "C", "C", "C", "C", "C", "C", "C", "C", "C", "C", "C", "C", "C", "C", "C", "C", "C", "C", "C", "C", "C", "C", "C", "C", "C", "C", "C", "C", "C", "C", "C", "C", "C", "C", "C", "C", "C", "C", "C", "C", "C", "C", "C", "C", "C", "C", "C", "C", "C", "C", "C", "C", "C", "C", "C", "C", "C", "C", "C", "C", "C", "C", "C", "C", "C", "C", "C", "C", "C", "F", "F", "F", "F", "F", "F", "F", "F", "F", "F", "F", "F", "Nb", "Nb", "Nb", "Nb", "Nb", "Nb", "Nb", "Nb", "Nb", "Nb", "Nb", "Nb", "Nb", "Nb", "Nb", "Nb", "Nb", "Nb", "Nb", "Nb", "Nb", "Nb", "Nb", "Nb", "Nb", "Nb", "Nb", "Nb", "Nb", "Nb"], "cartesian_positions_angstrom": [[-1.425, 5.473, -11.912], [-7.417, 2.595, -11.905], [-5.929, 6.893, -11.88], [-2.911, 1.171, -11.878], [-4.426, 4.034, -11.861], [-2.107, 3.294, -10.433], [-6.749, 4.79, -10.418], [-0.64, 0.472, -10.37], [-5.133, 1.911, -10.301], [-3.707, 6.147, -10.3], [-2.464, 6.671, -8.174], [-5.01, 3.16, -8.152], [-6.302, 1.324, -8.146], [-7.524, 6.71, -8.138], [-1.271, 4.826, -8.13], [-1.274, 1.298, -8.124], [-3.767, 4.877, -8.159], [-0.008, 3.144, -8.141], [-5.024, 6.729, -8.124], [-3.742, 1.29, -8.145], [-2.555, 3.117, -8.15], [-6.283, 4.858, -8.119], [-1.268, 5.357, -6.862], [-5.017, 2.634, -6.854], [-2.53, 6.179, -6.872], [-6.282, 1.823, -6.854], [-7.575, 6.197, -6.835], [-7.547, 2.647, -6.852], [-3.788, 5.363, -6.861], [-1.246, 1.81, -6.835], [-5.036, 6.196, -6.839], [-3.772, 1.806, -6.868], [-6.303, 5.376, -6.833], [-2.509, 2.627, -6.86], [-7.544, 0.017, -5.649], [-6.292, 0.879, -5.661], [-1.266, 4.43, -5.662], [-1.248, 0.869, -5.66], [-5.011, 3.584, -5.678], [-2.516, 3.556, -5.661], [-3.759, 4.435, -5.674], [-5.036, 0.016, -5.661], [-2.506, 0.006, -5.681], [-7.551, 3.584, -5.646], [-6.278, 4.425, -5.649], [-3.771, 0.858, -5.686], [-6.285, 1.795, -4.404], [-7.539, 6.226, -4.4], [-1.249, 5.353, -4.394], [-1.264, 1.785, -4.394], [-3.758, 5.344, -4.412], [-2.534, 2.654, -4.399], [-5.034, 2.682, -4.405], [-7.55, 2.662, -4.392], [-5.022, 6.221, -4.395], [-6.287, 5.348, -4.404], [-3.792, 1.768, -4.421], [-2.509, 6.234, -4.408], [0.0, 0.0, -3.147], [-1.259, 4.451, -3.147], [0.0, 3.561, -3.147], [-1.259, 0.89, -3.147], [-5.036, 0.0, -3.147], [-6.294, 4.451, -3.147], [-5.036, 3.561, -3.147], [-6.294, 0.89, -3.147], [-2.518, 0.0, -3.147], [-3.777, 4.451, -3.147], [-2.518, 3.561, -3.147], [-3.777, 0.89, -3.147], [-6.294, 1.78, -1.888], [0.0, 6.231, -1.888], [-6.294, 5.341, -1.888], [0.0, 2.67, -1.888], [-3.777, 1.78, -1.888], [-5.036, 6.231, -1.888], [-3.777, 5.341, -1.888], [-5.036, 2.67, -1.888], [-1.259, 1.78, -1.888], [-2.518, 6.231, -1.888], [-1.259, 5.341, -1.888], [-2.518, 2.67, -1.888], [-5.036, 3.561, -0.629], [-6.294, 0.89, -0.629], [-5.036, 0.0, -0.629], [-6.294, 4.451, -0.629], [-2.518, 3.561, -0.629], [-3.777, 0.89, -0.629], [-2.518, 0.0, -0.629], [-3.777, 4.451, -0.629], [0.0, 3.561, -0.629], [-1.259, 0.89, -0.629], [0.0, 0.0, -0.629], [-1.259, 4.451, -0.629], [-3.777, 5.341, 0.629], [-5.036, 2.67, 0.629], [-3.777, 1.78, 0.629], [-5.036, 6.231, 0.629], [-1.259, 5.341, 0.629], [-2.518, 2.67, 0.629], [-1.259, 1.78, 0.629], [-2.518, 6.231, 0.629], [-6.294, 5.341, 0.629], [-7.553, 2.67, 0.629], [-6.294, 1.78, 0.629], [-7.553, 6.231, 0.629], [-2.518, 0.0, 1.888], [-3.777, 4.451, 1.888], [-2.518, 3.561, 1.888], [-3.777, 0.89, 1.888], [0.0, 0.0, 1.888], [-1.259, 4.451, 1.888], [0.0, 3.561, 1.888], [-1.259, 0.89, 1.888], [-5.036, 0.0, 1.888], [-6.294, 4.451, 1.888], [-5.036, 3.561, 1.888], [-6.294, 0.89, 1.888], [-1.259, 1.78, 3.147], [-2.518, 6.231, 3.147], [-1.259, 5.341, 3.147], [-2.518, 2.67, 3.147], [-6.294, 1.78, 3.147], [-7.553, 6.231, 3.147], [-6.294, 5.341, 3.147], [-7.553, 2.67, 3.147], [-3.777, 1.78, 3.147], [-5.036, 6.231, 3.147], [-3.777, 5.341, 3.147], [-5.036, 2.67, 3.147], [-7.554, 0.009, 4.397], [0.002, 3.572, 4.405], [-1.268, 0.886, 4.405], [-6.295, 0.889, 4.394], [-1.266, 4.444, 4.405], [-2.521, 7.116, 4.407], [-3.778, 0.882, 4.407], [-3.779, 4.446, 4.402], [-6.281, 4.438, 4.402], [-5.026, 3.557, 4.393], [-5.038, 0.002, 4.402], [-2.525, 3.565, 4.403], [-7.555, 2.667, 5.668], [-1.254, 1.799, 5.663], [-6.307, 1.801, 5.658], [-3.769, 5.363, 5.661], [-7.557, 6.22, 5.657], [-5.046, 6.205, 5.655], [-1.254, 5.352, 5.674], [-3.774, 1.802, 5.665], [-6.306, 5.352, 5.659], [-2.505, 6.22, 5.682], [-5.044, 2.65, 5.66], [-2.512, 2.661, 5.67], [-1.26, 0.868, 6.845], [-3.785, 0.863, 6.857], [-5.04, 0.031, 6.83], [-6.298, 0.859, 6.844], [-3.79, 4.417, 6.85], [-0.009, 0.036, 6.839], [-2.526, 3.602, 6.862], [-1.26, 4.417, 6.87], [-6.3, 4.419, 6.845], [-2.522, 0.039, 6.868], [-7.554, 3.594, 6.869], [-5.044, 3.583, 6.86], [-1.247, 1.4, 8.129], [-6.288, 1.363, 8.129], [-3.773, 4.934, 8.15], [-3.776, 1.359, 8.154], [-6.282, 4.94, 8.132], [-5.049, 6.627, 8.121], [-0.035, 6.646, 8.126], [-2.507, 6.653, 8.161], [-2.549, 3.107, 8.165], [-1.269, 4.911, 8.174], [-7.556, 3.095, 8.163], [-5.004, 3.096, 8.166], [-3.001, 4.13, 10.309], [-6.066, 2.748, 10.333], [-7.534, 5.506, 10.333], [-4.424, 7.05, 10.35], [-1.518, 1.218, 10.43], [-6.761, 0.557, 11.856], [-5.262, 4.857, 11.851], [-0.744, 3.401, 11.881], [-3.77, 2.023, 11.887], [-2.234, 6.235, 11.902], [-7.519, 5.546, 13.544], [-6.033, 2.705, 13.538], [-4.514, 6.982, 13.543], [-3.009, 4.125, 13.542], [-1.481, 1.272, 13.56], [-2.235, 6.265, 15.28], [-0.723, 3.417, 15.275], [-6.764, 0.566, 15.277], [-5.259, 4.841, 15.271], [-3.752, 1.992, 15.278], [-4.495, 6.98, 16.906], [-2.985, 4.133, 16.896], [-1.464, 1.282, 16.899], [-7.51, 5.554, 16.905], [-6.002, 2.708, 16.904], [-6.739, 0.578, 18.648], [-5.25, 4.845, 18.644], [-3.728, 1.998, 18.623], [-2.219, 6.274, 18.625], [-0.707, 3.423, 18.625]]}, "structure_relaxed_in_r2scan": {"lattice_angstrom": [[0.0, 7.121, 0.0], [-7.553, 0.0, 0.0], [-1.357, -1.284, 34.123]], "species": ["Nb", "Nb", "Nb", "Nb", "Nb", "Nb", "Nb", "Nb", "Nb", "Nb", "F", "F", "F", "F", "F", "F", "F", "F", "F", "F", "F", "F", "C", "C", "C", "C", "C", "C", "C", "C", "C", "C", "C", "C", "C", "C", "C", "C", "C", "C", "C", "C", "C", "C", "C", "C", "C", "C", "C", "C", "C", "C", "C", "C", "C", "C", "C", "C", "C", "C", "C", "C", "C", "C", "C", "C", "C", "C", "C", "C", "C", "C", "C", "C", "C", "C", "C", "C", "C", "C", "C", "C", "C", "C", "C", "C", "C", "C", "C", "C", "C", "C", "C", "C", "C", "C", "C", "C", "C", "C", "C", "C", "C", "C", "C", "C", "C", "C", "C", "C", "C", "C", "C", "C", "C", "C", "C", "C", "C", "C", "C", "C", "C", "C", "C", "C", "C", "C", "C", "C", "C", "C", "C", "C", "C", "C", "C", "C", "C", "C", "C", "C", "C", "C", "C", "C", "C", "C", "C", "C", "C", "C", "C", "C", "C", "C", "C", "C", "C", "C", "C", "C", "C", "C", "C", "C", "F", "F", "F", "F", "F", "F", "F", "F", "F", "F", "F", "F", "Nb", "Nb", "Nb", "Nb", "Nb", "Nb", "Nb", "Nb", "Nb", "Nb", "Nb", "Nb", "Nb", "Nb", "Nb", "Nb", "Nb", "Nb", "Nb", "Nb", "Nb", "Nb", "Nb", "Nb", "Nb", "Nb", "Nb", "Nb", "Nb", "Nb"], "cartesian_positions_angstrom": [[-1.375, 5.465, -13.007], [-7.419, 2.619, -13.009], [-5.908, 6.891, -13.008], [-2.887, 1.192, -13.008], [-4.397, 4.042, -13.005], [-2.153, 3.302, -11.56], [-6.688, 4.732, -11.559], [-0.643, 0.46, -11.563], [-5.184, 1.88, -11.558], [-3.663, 6.155, -11.559], [-2.512, 6.71, -8.11], [-5.038, 3.149, -8.112], [-6.299, 1.305, -8.112], [-7.552, 6.71, -8.113], [-1.266, 4.861, -8.108], [-1.26, 1.302, -8.111], [-3.779, 4.864, -8.112], [0.002, 3.148, -8.108], [-5.04, 6.709, -8.107], [-3.777, 1.298, -8.107], [-2.519, 3.151, -8.112], [-6.29, 4.864, -8.114], [-1.26, 5.368, -6.862], [-5.035, 2.641, -6.863], [-2.518, 6.204, -6.862], [-6.295, 1.809, -6.863], [-7.555, 6.204, -6.864], [-7.554, 2.642, -6.862], [-3.777, 5.37, -6.862], [-1.26, 1.808, -6.862], [-5.038, 6.202, -6.86], [-3.776, 1.807, -6.862], [-6.296, 5.367, -6.863], [-2.519, 2.643, -6.863], [-7.554, 0.012, -5.667], [-6.295, 0.878, -5.665], [-1.258, 4.438, -5.665], [-1.26, 0.879, -5.666], [-5.035, 3.572, -5.667], [-2.516, 3.573, -5.665], [-3.776, 4.438, -5.666], [-5.037, 0.013, -5.664], [-2.519, 0.013, -5.664], [-7.554, 3.573, -5.664], [-6.295, 4.437, -5.664], [-3.779, 0.877, -5.666], [-6.294, 1.781, -4.405], [-7.555, 6.231, -4.406], [-1.259, 5.341, -4.405], [-1.259, 1.781, -4.405], [-3.777, 5.341, -4.406], [-2.518, 2.669, -4.405], [-5.035, 2.67, -4.406], [-7.553, 2.67, -4.405], [-5.036, 6.23, -4.405], [-6.296, 5.342, -4.406], [-3.777, 1.78, -4.406], [-2.517, 6.229, -4.405], [0.0, 0.0, -3.147], [-1.259, 4.451, -3.147], [0.0, 3.561, -3.147], [-1.259, 0.89, -3.147], [-5.036, 0.0, -3.147], [-6.294, 4.451, -3.147], [-5.036, 3.561, -3.147], [-6.294, 0.89, -3.147], [-2.518, 0.0, -3.147], [-3.777, 4.451, -3.147], [-2.518, 3.561, -3.147], [-3.777, 0.89, -3.147], [-6.294, 1.78, -1.888], [0.0, 6.231, -1.888], [-6.294, 5.341, -1.888], [0.0, 2.67, -1.888], [-3.777, 1.78, -1.888], [-5.036, 6.231, -1.888], [-3.777, 5.341, -1.888], [-5.036, 2.67, -1.888], [-1.259, 1.78, -1.888], [-2.518, 6.231, -1.888], [-1.259, 5.341, -1.888], [-2.518, 2.67, -1.888], [-5.036, 3.561, -0.629], [-6.294, 0.89, -0.629], [-5.036, 0.0, -0.629], [-6.294, 4.451, -0.629], [-2.518, 3.561, -0.629], [-3.777, 0.89, -0.629], [-2.518, 0.0, -0.629], [-3.777, 4.451, -0.629], [0.0, 3.561, -0.629], [-1.259, 0.89, -0.629], [0.0, 0.0, -0.629], [-1.259, 4.451, -0.629], [-3.777, 5.341, 0.629], [-5.036, 2.67, 0.629], [-3.777, 1.78, 0.629], [-5.036, 6.231, 0.629], [-1.259, 5.341, 0.629], [-2.518, 2.67, 0.629], [-1.259, 1.78, 0.629], [-2.518, 6.231, 0.629], [-6.294, 5.341, 0.629], [-7.553, 2.67, 0.629], [-6.294, 1.78, 0.629], [-7.553, 6.231, 0.629], [-2.518, 0.0, 1.888], [-3.777, 4.451, 1.888], [-2.518, 3.561, 1.888], [-3.777, 0.89, 1.888], [0.0, 0.0, 1.888], [-1.259, 4.451, 1.888], [0.0, 3.561, 1.888], [-1.259, 0.89, 1.888], [-5.036, 0.0, 1.888], [-6.294, 4.451, 1.888], [-5.036, 3.561, 1.888], [-6.294, 0.89, 1.888], [-1.259, 1.78, 3.147], [-2.518, 6.231, 3.147], [-1.259, 5.341, 3.147], [-2.518, 2.67, 3.147], [-6.294, 1.78, 3.147], [-7.553, 6.231, 3.147], [-6.294, 5.341, 3.147], [-7.553, 2.67, 3.147], [-3.777, 1.78, 3.147], [-5.036, 6.231, 3.147], [-3.777, 5.341, 3.147], [-5.036, 2.67, 3.147], [-7.553, 0.001, 4.405], [0.0, 3.563, 4.405], [-1.258, 0.889, 4.405], [-6.295, 0.889, 4.404], [-1.258, 4.45, 4.405], [-2.517, 7.123, 4.404], [-3.776, 0.888, 4.404], [-3.777, 4.45, 4.406], [-6.294, 4.45, 4.404], [-5.036, 3.563, 4.404], [-5.035, 0.002, 4.406], [-2.517, 3.563, 4.405], [-7.552, 2.659, 5.664], [-1.257, 1.793, 5.664], [-6.294, 1.794, 5.662], [-3.775, 5.356, 5.664], [-7.553, 6.218, 5.666], [-5.037, 6.219, 5.666], [-1.26, 5.354, 5.663], [-3.775, 1.794, 5.663], [-6.295, 5.353, 5.663], [-2.516, 6.22, 5.664], [-5.035, 2.657, 5.663], [-2.516, 2.658, 5.666], [-1.258, 0.863, 6.859], [-3.774, 0.862, 6.857], [-5.034, 0.032, 6.86], [-6.294, 0.863, 6.856], [-3.777, 4.423, 6.859], [0.0, 0.029, 6.86], [-2.517, 3.591, 6.862], [-1.258, 4.422, 6.859], [-6.294, 4.422, 6.858], [-2.516, 0.029, 6.86], [-7.553, 3.59, 6.86], [-5.035, 3.589, 6.861], [-1.262, 1.374, 8.109], [-6.291, 1.374, 8.104], [-3.778, 4.932, 8.112], [-3.771, 1.374, 8.104], [-6.293, 4.934, 8.105], [-5.037, 6.653, 8.118], [0.006, 6.652, 8.114], [-2.519, 6.644, 8.108], [-2.514, 3.09, 8.116], [-1.256, 4.93, 8.107], [-7.553, 3.088, 8.112], [-5.036, 3.089, 8.116], [-3.087, 4.105, 11.342], [-6.12, 2.68, 11.355], [-7.622, 5.528, 11.358], [-4.605, 6.958, 11.354], [-1.58, 1.25, 11.35], [-6.902, 0.526, 12.801], [-5.389, 4.797, 12.795], [-0.86, 3.373, 12.797], [-3.878, 1.95, 12.795], [-2.371, 6.22, 12.797], [-7.668, 5.5, 14.441], [-6.156, 2.651, 14.439], [-4.647, 6.924, 14.439], [-3.136, 4.075, 14.438], [-1.626, 1.227, 14.442], [-2.269, 6.24, 16.145], [-0.756, 3.391, 16.146], [-6.8, 0.544, 16.145], [-5.29, 4.816, 16.144], [-3.779, 1.968, 16.144], [-4.357, 7.016, 17.766], [-2.845, 4.167, 17.767], [-1.335, 1.319, 17.766], [-7.377, 5.591, 17.766], [-5.865, 2.743, 17.768], [-6.506, 0.636, 19.473], [-4.994, 4.907, 19.474], [-3.485, 2.059, 19.47], [-1.974, 6.331, 19.469], [-0.462, 3.483, 19.47]]}}, {"contact_face": "(110)", "contact_strains_percent": [3.8, -4.0], "area_angstrom2": 53.8, "formula": "C156F24Nb42", "electron_barrier_eV": 1.04, "hole_barrier_eV": 4.26, "interface_energy_J_per_m2": -2.51, "k_mesh": [4, 4, 1], "largest_force_eV_per_angstrom": 0.389, "relaxation_settled": false, "thickest_mixed_layer_angstrom": 0.0, "contact_atoms": 42, "contact_atoms_over_3.6_angstrom_from_the_semiconductors": 42, "structure_from_the_learned_potential": {"lattice_angstrom": [[0.0, 7.121, 0.0], [-7.553, -3.561, 0.0], [-3.14, 1.332, 34.004]], "species": ["Nb", "Nb", "Nb", "Nb", "Nb", "Nb", "Nb", "Nb", "Nb", "Nb", "Nb", "Nb", "Nb", "Nb", "F", "F", "F", "F", "F", "F", "F", "F", "F", "F", "F", "F", "C", "C", "C", "C", "C", "C", "C", "C", "C", "C", "C", "C", "C", "C", "C", "C", "C", "C", "C", "C", "C", "C", "C", "C", "C", "C", "C", "C", "C", "C", "C", "C", "C", "C", "C", "C", "C", "C", "C", "C", "C", "C", "C", "C", "C", "C", "C", "C", "C", "C", "C", "C", "C", "C", "C", "C", "C", "C", "C", "C", "C", "C", "C", "C", "C", "C", "C", "C", "C", "C", "C", "C", "C", "C", "C", "C", "C", "C", "C", "C", "C", "C", "C", "C", "C", "C", "C", "C", "C", "C", "C", "C", "C", "C", "C", "C", "C", "C", "C", "C", "C", "C", "C", "C", "C", "C", "C", "C", "C", "C", "C", "C", "C", "C", "C", "C", "C", "C", "C", "C", "C", "C", "C", "C", "C", "C", "C", "C", "C", "C", "C", "C", "C", "C", "C", "C", "C", "C", "C", "C", "C", "C", "C", "C", "C", "C", "C", "C", "C", "C", "C", "C", "C", "C", "C", "C", "F", "F", "F", "F", "F", "F", "F", "F", "F", "F", "F", "F", "Nb", "Nb", "Nb", "Nb", "Nb", "Nb", "Nb", "Nb", "Nb", "Nb", "Nb", "Nb", "Nb", "Nb", "Nb", "Nb", "Nb", "Nb", "Nb", "Nb", "Nb", "Nb", "Nb", "Nb", "Nb", "Nb", "Nb", "Nb"], "cartesian_positions_angstrom": [[-6.514, 3.492, -12.82], [-3.265, 2.989, -12.804], [-5.439, 0.934, -12.816], [-2.195, 0.434, -12.813], [-1.124, 4.996, -12.79], [-4.352, -1.605, -12.785], [-0.036, 2.468, -12.782], [-3.824, 0.69, -10.647], [-4.888, 3.263, -10.628], [-7.065, 1.152, -10.614], [-0.574, 0.19, -10.639], [-2.743, 5.277, -10.512], [-1.668, 2.722, -10.518], [-5.967, -1.361, -10.487], [-5.038, 3.128, -8.154], [-5.038, -0.426, -8.167], [-2.532, 3.134, -8.152], [-2.505, -0.428, -8.146], [0.009, 6.69, -8.149], [-7.561, -0.418, -8.139], [-6.284, -2.259, -8.138], [-6.307, 1.283, -8.137], [-3.772, 1.288, -8.136], [-1.25, 1.288, -8.137], [-1.261, 4.848, -8.116], [-3.778, 4.851, -8.129], [-5.047, 2.617, -6.857], [-6.307, 1.802, -6.858], [-5.028, -0.918, -6.866], [-0.008, 6.186, -6.852], [-2.516, -0.922, -6.852], [-3.77, -1.746, -6.854], [-3.776, 1.808, -6.856], [-2.515, 2.631, -6.849], [-7.55, -0.919, -6.848], [-6.285, -1.738, -6.847], [-1.266, 5.371, -6.843], [-1.256, 1.812, -6.854], [-5.033, 0.016, -5.668], [-7.559, -3.544, -5.669], [-6.286, 0.87, -5.67], [-5.041, 3.584, -5.678], [-2.52, 0.024, -5.672], [-2.53, 3.577, -5.657], [-7.548, 0.025, -5.659], [-3.783, 4.439, -5.673], [-1.259, 0.877, -5.663], [-6.304, -2.682, -5.669], [-3.777, 0.877, -5.656], [-1.267, 4.428, -5.662], [-2.525, 2.663, -4.398], [-3.772, -1.776, -4.411], [-6.295, -1.779, -4.402], [-6.29, 1.79, -4.41], [-5.034, -0.893, -4.406], [-2.516, -0.888, -4.407], [-7.551, -0.894, -4.399], [-5.033, 2.671, -4.413], [0.0, 6.224, -4.409], [-1.262, 1.79, -4.405], [-1.26, 5.347, -4.407], [-3.781, 1.792, -4.399], [0.0, 0.0, -3.147], [-1.259, 4.451, -3.147], [0.0, 3.561, -3.147], [-1.259, 0.89, -3.147], [-5.036, 3.561, -3.147], [-6.294, 0.89, -3.147], [-5.036, 0.0, -3.147], [-6.294, -2.67, -3.147], [-2.518, 3.561, -3.147], [-3.777, 0.89, -3.147], [-2.518, 0.0, -3.147], [-3.777, 4.451, -3.147], [-6.294, -1.78, -1.888], [0.0, 6.231, -1.888], [-6.294, 1.78, -1.888], [0.0, 2.67, -1.888], [-3.777, -1.78, -1.888], [-5.036, 2.67, -1.888], [-3.777, 1.78, -1.888], [-5.036, -0.89, -1.888], [-1.259, 5.341, -1.888], [-2.518, 2.67, -1.888], [-1.259, 1.78, -1.888], [-2.518, -0.89, -1.888], [-5.036, 0.0, -0.629], [-6.294, -2.67, -0.629], [-5.036, 3.561, -0.629], [-6.294, 0.89, -0.629], [-2.518, 0.0, -0.629], [-3.777, 4.451, -0.629], [-2.518, 3.561, -0.629], [-3.777, 0.89, -0.629], [0.0, 0.0, -0.629], [-1.259, 4.451, -0.629], [0.0, 3.561, -0.629], [-1.259, 0.89, -0.629], [-3.777, 1.78, 0.629], [-5.036, -0.89, 0.629], [-3.777, -1.78, 0.629], [-5.036, 2.67, 0.629], [-1.259, 1.78, 0.629], [-2.518, -0.89, 0.629], [-1.259, 5.341, 0.629], [-2.518, 2.67, 0.629], [-6.294, -1.78, 0.629], [-7.553, 2.67, 0.629], [-6.294, 1.78, 0.629], [-7.553, -0.89, 0.629], [-2.518, 3.561, 1.888], [-3.777, 0.89, 1.888], [-2.518, 0.0, 1.888], [-3.777, 4.451, 1.888], [0.0, 3.561, 1.888], [-1.259, 0.89, 1.888], [0.0, 0.0, 1.888], [-1.259, 4.451, 1.888], [-5.036, 0.0, 1.888], [-6.294, -2.67, 1.888], [-5.036, 3.561, 1.888], [-6.294, 0.89, 1.888], [-1.259, 5.341, 3.147], [-2.518, 2.67, 3.147], [-1.259, 1.78, 3.147], [-2.518, -0.89, 3.147], [-6.294, 1.78, 3.147], [-7.553, -0.89, 3.147], [-6.294, -1.78, 3.147], [-7.553, 2.67, 3.147], [-3.777, 1.78, 3.147], [-5.036, -0.89, 3.147], [-3.777, -1.78, 3.147], [-5.036, 2.67, 3.147], [-3.777, 0.886, 4.411], [0.003, 3.563, 4.409], [-5.036, 3.565, 4.407], [-5.039, 0.005, 4.406], [-1.259, 0.892, 4.409], [-1.256, 4.441, 4.404], [-6.296, 0.89, 4.405], [-0.006, 0.004, 4.404], [-2.516, 0.005, 4.401], [-2.517, 3.559, 4.406], [-3.774, 4.445, 4.404], [-6.298, -2.678, 4.405], [-6.298, 1.783, 5.665], [0.005, 2.674, 5.664], [-5.043, 2.672, 5.662], [-1.253, 5.336, 5.66], [-2.521, 2.669, 5.67], [-3.773, -1.782, 5.664], [-5.035, -0.903, 5.656], [-6.301, -1.784, 5.664], [-1.257, 1.788, 5.664], [-3.786, 1.787, 5.661], [-2.513, -0.897, 5.656], [-7.555, 2.674, 5.663], [-3.787, 4.435, 6.927], [-1.259, 4.438, 6.929], [-3.777, 0.869, 6.916], [-6.294, 0.866, 6.914], [-6.293, -2.689, 6.927], [-2.524, 3.582, 6.93], [-5.036, 3.571, 6.926], [-5.038, 0.009, 6.914], [-1.259, 0.887, 6.93], [-7.558, -3.543, 6.93], [-0.003, 3.576, 6.932], [-2.51, 0.013, 6.914], [-3.769, 1.807, 8.103], [-6.296, 1.813, 8.096], [-2.52, 2.641, 8.116], [-3.778, -1.74, 8.108], [-1.264, 5.383, 8.109], [-5.031, 2.624, 8.096], [-6.299, -1.748, 8.119], [-2.52, -0.916, 8.109], [-0.005, 2.642, 8.123], [-5.036, -0.925, 8.104], [-0.002, 6.196, 8.109], [-1.261, 1.813, 8.126], [-3.779, 1.296, 9.385], [-6.294, 1.308, 9.396], [-2.516, 3.149, 9.399], [-6.283, -2.274, 9.406], [-3.778, 4.873, 9.402], [-1.263, 4.881, 9.408], [-2.527, -0.396, 9.389], [-5.013, 3.143, 9.384], [-0.008, 6.712, 9.396], [-5.046, -0.415, 9.398], [-1.253, 1.314, 9.418], [-7.558, -0.404, 9.414], [-1.022, 5.826, 11.724], [-5.349, 1.777, 11.741], [-4.278, -0.763, 11.77], [-2.122, 1.223, 11.833], [-7.493, -0.235, 11.867], [-3.181, 3.813, 11.877], [-6.436, -2.815, 11.886], [-6.956, 2.02, 14.024], [-2.638, -1.025, 14.022], [-3.725, 1.502, 14.029], [-4.798, 4.058, 14.05], [-0.49, 0.998, 14.05], [-5.87, -0.507, 14.044], [-1.564, 3.556, 14.053], [-1.023, 5.834, 16.424], [-2.101, 1.252, 16.426], [-4.26, -0.776, 16.426], [-6.415, -2.814, 16.43], [-3.18, 3.801, 16.426], [-5.335, 1.763, 16.424], [0.056, 3.296, 16.431], [-2.639, -1.041, 18.816], [-3.719, 1.509, 18.816], [-5.871, -0.528, 18.821], [-0.482, 1.004, 18.81], [-4.798, 4.053, 18.819], [-6.956, 2.015, 18.815], [-1.56, 3.542, 18.819]]}, "structure_relaxed_in_r2scan": {"lattice_angstrom": [[0.0, 7.121, 0.0], [-7.553, -3.561, 0.0], [-3.158, 1.377, 36.756]], "species": ["Nb", "Nb", "Nb", "Nb", "Nb", "Nb", "Nb", "Nb", "Nb", "Nb", "Nb", "Nb", "Nb", "Nb", "F", "F", "F", "F", "F", "F", "F", "F", "F", "F", "F", "F", "C", "C", "C", "C", "C", "C", "C", "C", "C", "C", "C", "C", "C", "C", "C", "C", "C", "C", "C", "C", "C", "C", "C", "C", "C", "C", "C", "C", "C", "C", "C", "C", "C", "C", "C", "C", "C", "C", "C", "C", "C", "C", "C", "C", "C", "C", "C", "C", "C", "C", "C", "C", "C", "C", "C", "C", "C", "C", "C", "C", "C", "C", "C", "C", "C", "C", "C", "C", "C", "C", "C", "C", "C", "C", "C", "C", "C", "C", "C", "C", "C", "C", "C", "C", "C", "C", "C", "C", "C", "C", "C", "C", "C", "C", "C", "C", "C", "C", "C", "C", "C", "C", "C", "C", "C", "C", "C", "C", "C", "C", "C", "C", "C", "C", "C", "C", "C", "C", "C", "C", "C", "C", "C", "C", "C", "C", "C", "C", "C", "C", "C", "C", "C", "C", "C", "C", "C", "C", "C", "C", "C", "C", "C", "C", "C", "C", "C", "C", "C", "C", "C", "C", "C", "C", "C", "C", "F", "F", "F", "F", "F", "F", "F", "F", "F", "F", "F", "F", "Nb", "Nb", "Nb", "Nb", "Nb", "Nb", "Nb", "Nb", "Nb", "Nb", "Nb", "Nb", "Nb", "Nb", "Nb", "Nb", "Nb", "Nb", "Nb", "Nb", "Nb", "Nb", "Nb", "Nb", "Nb", "Nb", "Nb", "Nb"], "cartesian_positions_angstrom": [[-6.507, 3.44, -14.407], [-3.276, 2.931, -14.412], [-5.416, 0.89, -14.41], [-2.19, 0.387, -14.402], [-1.096, 4.962, -14.403], [-4.341, -1.652, -14.414], [-0.033, 2.419, -14.413], [-3.812, 0.633, -12.171], [-4.9, 3.226, -12.161], [-7.028, 1.116, -12.16], [-0.581, 0.174, -12.156], [-2.699, 5.173, -12.165], [-1.656, 2.688, -12.148], [-5.955, -1.412, -12.163], [-5.036, 3.171, -8.09], [-5.039, -0.389, -8.094], [-2.518, 3.178, -8.09], [-2.514, -0.385, -8.09], [0.015, 6.742, -8.089], [-7.563, -0.395, -8.095], [-6.298, -2.235, -8.118], [-6.29, 1.339, -8.126], [-3.778, 1.332, -8.125], [-1.263, 1.324, -8.112], [-1.256, 4.878, -8.116], [-3.779, 4.887, -8.12], [-5.035, 2.646, -6.854], [-6.296, 1.816, -6.867], [-5.034, -0.912, -6.858], [-0.004, 6.207, -6.857], [-2.517, -0.911, -6.856], [-3.776, -1.748, -6.865], [-3.778, 1.81, -6.867], [-2.518, 2.642, -6.86], [-7.552, -0.912, -6.857], [-6.294, -1.743, -6.865], [-1.262, 5.372, -6.866], [-1.256, 1.814, -6.861], [-5.036, 0.013, -5.662], [-7.55, -3.546, -5.662], [-6.294, 0.882, -5.667], [-5.038, 3.575, -5.66], [-2.518, 0.014, -5.659], [-2.52, 3.566, -5.664], [-7.554, 0.014, -5.661], [-3.775, 4.438, -5.668], [-1.257, 0.879, -5.665], [-6.294, -2.676, -5.667], [-3.777, 0.879, -5.666], [-1.263, 4.436, -5.667], [-2.516, 2.672, -4.404], [-3.776, -1.781, -4.407], [-6.292, -1.778, -4.404], [-6.297, 1.781, -4.405], [-5.033, -0.886, -4.405], [-2.518, -0.888, -4.404], [-7.552, -0.888, -4.404], [-5.037, 2.672, -4.406], [-0.002, 6.234, -4.406], [-1.257, 1.78, -4.405], [-1.26, 5.339, -4.408], [-3.777, 1.782, -4.405], [0.0, 0.0, -3.147], [-1.259, 4.451, -3.147], [0.0, 3.561, -3.147], [-1.259, 0.89, -3.147], [-5.036, 3.561, -3.147], [-6.294, 0.89, -3.147], [-5.036, 0.0, -3.147], [-6.294, -2.67, -3.147], [-2.518, 3.561, -3.147], [-3.777, 0.89, -3.147], [-2.518, 0.0, -3.147], [-3.777, 4.451, -3.147], [-6.294, -1.78, -1.888], [0.0, 6.231, -1.888], [-6.294, 1.78, -1.888], [0.0, 2.67, -1.888], [-3.777, -1.78, -1.888], [-5.036, 2.67, -1.888], [-3.777, 1.78, -1.888], [-5.036, -0.89, -1.888], [-1.259, 5.341, -1.888], [-2.518, 2.67, -1.888], [-1.259, 1.78, -1.888], [-2.518, -0.89, -1.888], [-5.036, 0.0, -0.629], [-6.294, -2.67, -0.629], [-5.036, 3.561, -0.629], [-6.294, 0.89, -0.629], [-2.518, 0.0, -0.629], [-3.777, 4.451, -0.629], [-2.518, 3.561, -0.629], [-3.777, 0.89, -0.629], [0.0, 0.0, -0.629], [-1.259, 4.451, -0.629], [0.0, 3.561, -0.629], [-1.259, 0.89, -0.629], [-3.777, 1.78, 0.629], [-5.036, -0.89, 0.629], [-3.777, -1.78, 0.629], [-5.036, 2.67, 0.629], [-1.259, 1.78, 0.629], [-2.518, -0.89, 0.629], [-1.259, 5.341, 0.629], [-2.518, 2.67, 0.629], [-6.294, -1.78, 0.629], [-7.553, 2.67, 0.629], [-6.294, 1.78, 0.629], [-7.553, -0.89, 0.629], [-2.518, 3.561, 1.888], [-3.777, 0.89, 1.888], [-2.518, 0.0, 1.888], [-3.777, 4.451, 1.888], [0.0, 3.561, 1.888], [-1.259, 0.89, 1.888], [0.0, 0.0, 1.888], [-1.259, 4.451, 1.888], [-5.036, 0.0, 1.888], [-6.294, -2.67, 1.888], [-5.036, 3.561, 1.888], [-6.294, 0.89, 1.888], [-1.259, 5.341, 3.147], [-2.518, 2.67, 3.147], [-1.259, 1.78, 3.147], [-2.518, -0.89, 3.147], [-6.294, 1.78, 3.147], [-7.553, -0.89, 3.147], [-6.294, -1.78, 3.147], [-7.553, 2.67, 3.147], [-3.777, 1.78, 3.147], [-5.036, -0.89, 3.147], [-3.777, -1.78, 3.147], [-5.036, 2.67, 3.147], [-3.776, 0.891, 4.402], [-0.001, 3.561, 4.402], [-5.034, 3.561, 4.402], [-5.032, -0.004, 4.406], [-1.26, 0.891, 4.402], [-1.261, 4.45, 4.4], [-6.291, 0.886, 4.399], [0.001, 0.002, 4.4], [-2.518, -0.0, 4.402], [-2.52, 3.559, 4.403], [-3.776, 4.454, 4.404], [-6.293, -2.669, 4.402], [-6.294, 1.777, 5.656], [0.002, 2.672, 5.659], [-5.034, 2.67, 5.658], [-1.26, 5.338, 5.659], [-2.515, 2.673, 5.663], [-3.775, -1.785, 5.668], [-5.034, -0.891, 5.664], [-6.294, -1.783, 5.663], [-1.257, 1.778, 5.662], [-3.774, 1.779, 5.664], [-2.518, -0.888, 5.661], [-7.553, 2.67, 5.654], [-3.779, 4.431, 6.924], [-1.256, 4.439, 6.92], [-3.773, 0.877, 6.922], [-6.292, 0.877, 6.916], [-6.295, -2.688, 6.92], [-2.515, 3.572, 6.924], [-5.038, 3.563, 6.922], [-5.033, 0.012, 6.92], [-1.255, 0.879, 6.924], [-7.554, -3.556, 6.915], [0.002, 3.574, 6.916], [-2.514, 0.011, 6.922], [-3.775, 1.809, 8.118], [-6.295, 1.801, 8.117], [-2.514, 2.64, 8.117], [-3.781, -1.751, 8.115], [-1.255, 5.368, 8.118], [-5.038, 2.636, 8.119], [-6.297, -1.758, 8.119], [-2.517, -0.927, 8.111], [0.004, 2.648, 8.112], [-5.041, -0.92, 8.113], [0.004, 6.2, 8.113], [-1.252, 1.811, 8.121], [-3.786, 1.294, 9.362], [-6.3, 1.307, 9.368], [-2.503, 3.161, 9.356], [-6.306, -2.258, 9.37], [-3.783, 4.87, 9.365], [-1.251, 4.868, 9.366], [-2.509, -0.409, 9.352], [-5.038, 3.155, 9.36], [0.008, 6.7, 9.36], [-5.035, -0.395, 9.353], [-1.263, 1.311, 9.372], [-7.555, -0.396, 9.353], [-1.036, 5.848, 13.077], [-5.319, 1.72, 13.075], [-4.289, -0.741, 13.06], [-2.089, 1.196, 13.057], [-7.529, -0.226, 13.08], [-3.197, 3.805, 13.093], [-6.414, -2.845, 13.081], [-6.965, 2.016, 15.331], [-2.653, -1.035, 15.325], [-3.722, 1.502, 15.321], [-4.81, 4.052, 15.319], [-0.482, 0.994, 15.318], [-5.901, -0.522, 15.323], [-1.574, 3.541, 15.32], [-1.029, 5.834, 17.678], [-2.114, 1.247, 17.669], [-4.266, -0.776, 17.669], [-6.427, -2.819, 17.671], [-3.189, 3.797, 17.669], [-5.35, 1.755, 17.683], [0.046, 3.295, 17.673], [-2.649, -1.039, 20.008], [-3.724, 1.514, 20.018], [-5.883, -0.532, 20.011], [-0.489, 1.007, 20.009], [-4.813, 4.054, 20.005], [-6.964, 2.016, 20.012], [-1.573, 3.541, 20.003]]}}, {"contact_face": "(110)", "contact_strains_percent": [6.7, -6.6], "area_angstrom2": 53.8, "formula": "C180F24Nb42", "electron_barrier_eV": 0.88, "hole_barrier_eV": 4.42, "interface_energy_J_per_m2": -2.5, "rough_electron_barriers_at_the_semiconductors_upper_and_lower_faces_from_the_field_in_its_middle_eV": [0.82, 0.94], "k_mesh": [4, 4, 1], "largest_force_eV_per_angstrom": 0.378, "relaxation_settled": false, "thickest_mixed_layer_angstrom": 0.0, "contact_atoms": 42, "contact_atoms_over_3.6_angstrom_from_the_semiconductors": 42, "structure_from_the_learned_potential": {"lattice_angstrom": [[2.518, 7.121, 0.0], [-7.553, 0.0, 0.0], [3.747, 1.432, 36.534]], "species": ["Nb", "Nb", "Nb", "Nb", "Nb", "Nb", "Nb", "Nb", "Nb", "Nb", "Nb", "Nb", "Nb", "Nb", "F", "F", "F", "F", "F", "F", "F", "F", "F", "F", "F", "F", "C", "C", "C", "C", "C", "C", "C", "C", "C", "C", "C", "C", "C", "C", "C", "C", "C", "C", "C", "C", "C", "C", "C", "C", "C", "C", "C", "C", "C", "C", "C", "C", "C", "C", "C", "C", "C", "C", "C", "C", "C", "C", "C", "C", "C", "C", "C", "C", "C", "C", "C", "C", "C", "C", "C", "C", "C", "C", "C", "C", "C", "C", "C", "C", "C", "C", "C", "C", "C", "C", "C", "C", "C", "C", "C", "C", "C", "C", "C", "C", "C", "C", "C", "C", "C", "C", "C", "C", "C", "C", "C", "C", "C", "C", "C", "C", "C", "C", "C", "C", "C", "C", "C", "C", "C", "C", "C", "C", "C", "C", "C", "C", "C", "C", "C", "C", "C", "C", "C", "C", "C", "C", "C", "C", "C", "C", "C", "C", "C", "C", "C", "C", "C", "C", "C", "C", "C", "C", "C", "C", "C", "C", "C", "C", "C", "C", "C", "C", "C", "C", "C", "C", "C", "C", "C", "C", "C", "C", "C", "C", "C", "C", "C", "C", "C", "C", "C", "C", "C", "C", "C", "C", "C", "C", "C", "C", "C", "C", "C", "C", "F", "F", "F", "F", "F", "F", "F", "F", "F", "F", "F", "F", "Nb", "Nb", "Nb", "Nb", "Nb", "Nb", "Nb", "Nb", "Nb", "Nb", "Nb", "Nb", "Nb", "Nb", "Nb", "Nb", "Nb", "Nb", "Nb", "Nb", "Nb", "Nb", "Nb", "Nb", "Nb", "Nb", "Nb", "Nb"], "cartesian_positions_angstrom": [[0.0, 2.517, -15.349], [-5.03, 6.583, -15.339], [-0.001, 5.565, -15.338], [-5.025, 3.521, -15.324], [-5.031, 0.465, -15.318], [-2.52, 1.492, -15.314], [-2.518, 4.538, -15.31], [1.275, 4.574, -13.162], [-1.258, 0.496, -13.134], [-6.293, 1.513, -13.136], [-1.276, 3.508, -13.111], [-1.264, 6.542, -13.078], [-3.775, 5.557, -13.051], [-3.77, 2.482, -13.014], [1.268, 4.92, -10.692], [-6.3, 1.357, -10.705], [-3.773, 4.911, -10.687], [-3.767, 1.356, -10.693], [-1.265, 4.914, -10.689], [-1.254, 1.344, -10.681], [-2.517, 3.196, -10.623], [-0.017, 6.77, -10.62], [-5.027, 6.764, -10.608], [-5.028, 3.194, -10.608], [-2.519, 6.758, -10.622], [-0.013, 3.201, -10.611], [1.255, 5.38, -9.379], [-6.3, 1.82, -9.382], [-1.258, 5.38, -9.379], [-3.772, 1.823, -9.379], [-3.778, 5.388, -9.374], [-1.262, 1.814, -9.374], [-2.515, 2.638, -9.358], [-0.007, 2.641, -9.358], [-0.002, 6.204, -9.365], [-5.034, 2.635, -9.354], [-5.04, 6.204, -9.361], [-2.515, 6.202, -9.36], [-6.294, 0.872, -8.189], [-3.776, 4.435, -8.189], [-3.777, 0.875, -8.191], [1.259, 4.432, -8.187], [-1.257, 0.874, -8.183], [-1.259, 4.436, -8.188], [-2.518, 0.015, -8.177], [-0.002, 0.013, -8.172], [-5.034, 0.014, -8.174], [-2.516, 3.576, -8.179], [-0.004, 3.573, -8.175], [-5.034, 3.574, -8.175], [1.26, 5.341, -6.919], [-3.778, 1.782, -6.922], [-1.259, 5.342, -6.924], [-1.261, 1.78, -6.92], [-3.778, 5.342, -6.92], [-6.295, 1.782, -6.922], [-5.036, 6.228, -6.916], [-2.518, 6.229, -6.918], [0.001, 6.228, -6.916], [-5.037, 2.669, -6.92], [-2.517, 2.669, -6.919], [-0.003, 2.67, -6.916], [-1.261, 0.884, -5.66], [-6.295, 0.889, -5.664], [1.257, 4.448, -5.661], [0.001, 3.565, -5.66], [-1.259, 4.45, -5.663], [-3.775, 4.449, -5.661], [-2.52, -0.002, -5.661], [-3.776, 0.887, -5.66], [-2.518, 3.562, -5.66], [-5.039, 0.0, -5.661], [0.003, -0.0, -5.658], [-5.037, 3.565, -5.662], [-1.259, 1.781, -4.4], [-0.001, 2.674, -4.402], [-6.297, 1.78, -4.405], [-0.001, 6.236, -4.402], [-5.037, 6.231, -4.399], [-3.776, 5.338, -4.401], [-1.257, 5.338, -4.401], [1.256, 5.339, -4.404], [-2.517, 6.232, -4.401], [-2.518, 2.671, -4.403], [-3.774, 1.78, -4.401], [-5.034, 2.669, -4.401], [-2.518, 0.0, -3.147], [-1.259, 4.451, -3.147], [-2.518, 3.561, -3.147], [-3.777, 0.89, -3.147], [-7.553, 0.0, -3.147], [1.259, 4.451, -3.147], [0.0, 3.561, -3.147], [-1.259, 0.89, -3.147], [-5.036, 0.0, -3.147], [-3.777, 4.451, -3.147], [-5.036, 3.561, -3.147], [-6.294, 0.89, -3.147], [-1.259, 1.78, -1.888], [0.0, 6.231, -1.888], [-1.259, 5.341, -1.888], [-2.518, 2.67, -1.888], [-6.294, 1.78, -1.888], [-5.036, 6.231, -1.888], [1.259, 5.341, -1.888], [0.0, 2.67, -1.888], [-3.777, 1.78, -1.888], [-2.518, 6.231, -1.888], [-3.777, 5.341, -1.888], [-5.036, 2.67, -1.888], [0.0, 3.561, -0.629], [-1.259, 0.89, -0.629], [-2.518, 0.0, -0.629], [-1.259, 4.451, -0.629], [-5.036, 3.561, -0.629], [-6.294, 0.89, -0.629], [0.0, 0.0, -0.629], [1.259, 4.451, -0.629], [-2.518, 3.561, -0.629], [-3.777, 0.89, -0.629], [-5.036, 0.0, -0.629], [-3.777, 4.451, -0.629], [1.259, 5.341, 0.629], [0.0, 2.67, 0.629], [-1.259, 1.78, 0.629], [0.0, 6.231, 0.629], [-3.777, 5.341, 0.629], [-5.036, 2.67, 0.629], [-6.294, 1.78, 0.629], [-5.036, 6.231, 0.629], [-1.259, 5.341, 0.629], [-2.518, 2.67, 0.629], [-3.777, 1.78, 0.629], [-2.518, 6.231, 0.629], [-7.553, 0.0, 1.888], [1.259, 4.451, 1.888], [0.0, 3.561, 1.888], [-1.259, 0.89, 1.888], [-5.036, 0.0, 1.888], [-3.777, 4.451, 1.888], [-5.036, 3.561, 1.888], [-6.294, 0.89, 1.888], [-2.518, 0.0, 1.888], [-1.259, 4.451, 1.888], [-2.518, 3.561, 1.888], [-3.777, 0.89, 1.888], [-6.294, 1.78, 3.147], [-5.036, 6.231, 3.147], [1.259, 5.341, 3.147], [0.0, 2.67, 3.147], [-3.777, 1.78, 3.147], [-2.518, 6.231, 3.147], [-3.777, 5.341, 3.147], [-5.036, 2.67, 3.147], [-1.259, 1.78, 3.147], [0.0, 6.231, 3.147], [-1.259, 5.341, 3.147], [-2.518, 2.67, 3.147], [-5.034, -0.0, 4.402], [-3.78, 0.891, 4.405], [-2.515, 3.564, 4.399], [-1.259, 4.455, 4.407], [-0.002, 3.563, 4.404], [-0.0, -0.001, 4.402], [1.262, 4.45, 4.404], [-3.775, 4.451, 4.398], [-2.52, 0.002, 4.403], [-1.258, 0.89, 4.401], [-6.293, 0.888, 4.402], [-5.031, 3.56, 4.397], [-2.519, 2.671, 5.659], [-3.777, 1.781, 5.663], [-0.006, 6.228, 5.659], [-5.034, 2.672, 5.66], [-0.002, 2.67, 5.657], [-6.296, 1.786, 5.662], [-5.036, 6.23, 5.655], [-1.258, 1.787, 5.656], [-2.518, 6.233, 5.655], [-3.775, 5.344, 5.658], [1.258, 5.346, 5.66], [-1.265, 5.346, 5.663], [-5.035, 3.582, 6.917], [-2.519, 3.577, 6.918], [-2.522, 0.017, 6.913], [-0.005, 3.576, 6.916], [-0.002, 0.013, 6.915], [-5.037, 0.017, 6.913], [-3.781, 0.875, 6.927], [-3.776, 4.436, 6.928], [-1.26, 0.877, 6.922], [-6.297, 0.872, 6.927], [-1.264, 4.433, 6.929], [1.258, 4.433, 6.923], [-0.0, 6.2, 8.095], [-2.517, 6.202, 8.098], [-5.037, 2.648, 8.099], [-5.031, 6.2, 8.097], [-2.518, 2.648, 8.098], [-0.002, 2.643, 8.094], [-3.774, 5.378, 8.123], [1.258, 5.38, 8.115], [-1.26, 5.381, 8.12], [-3.776, 1.824, 8.116], [-1.26, 1.827, 8.109], [-6.298, 1.823, 8.116], [0.015, 6.763, 9.345], [-2.511, 6.78, 9.343], [-5.04, 3.208, 9.366], [-0.006, 3.196, 9.354], [-2.514, 3.207, 9.346], [-5.028, 6.757, 9.361], [-3.77, 4.92, 9.435], [1.261, 4.926, 9.44], [-3.785, 1.36, 9.439], [-6.315, 1.368, 9.438], [-1.261, 1.361, 9.437], [-1.26, 4.912, 9.444], [1.253, 5.952, 11.739], [-6.306, 2.892, 11.777], [-1.273, 1.908, 11.798], [-3.804, 6.976, 11.824], [-3.799, 3.956, 11.841], [-1.266, 4.985, 11.869], [-3.778, 0.92, 11.876], [-5.055, 4.959, 14.03], [-0.016, 0.885, 14.033], [-0.01, 3.934, 14.043], [-5.053, 1.912, 14.051], [-0.006, 6.991, 14.052], [-2.53, 2.931, 14.062], [-2.534, 5.984, 14.068], [-6.314, 2.926, 16.424], [1.24, 5.974, 16.421], [-1.274, 4.955, 16.44], [-3.794, 3.945, 16.432], [-1.276, 1.901, 16.43], [-3.793, 0.891, 16.439], [-3.796, 6.996, 16.43], [-0.023, 3.938, 18.839], [-0.022, 6.987, 18.831], [-2.54, 5.976, 18.816], [-5.059, 4.959, 18.82], [-2.539, 2.919, 18.819], [-5.058, 1.909, 18.817], [-0.024, 0.889, 18.831]]}, "structure_relaxed_in_r2scan": {"lattice_angstrom": [[2.518, 7.121, 0.0], [-7.553, 0.0, 0.0], [3.724, 1.449, 38.616]], "species": ["Nb", "Nb", "Nb", "Nb", "Nb", "Nb", "Nb", "Nb", "Nb", "Nb", "Nb", "Nb", "Nb", "Nb", "F", "F", "F", "F", "F", "F", "F", "F", "F", "F", "F", "F", "C", "C", "C", "C", "C", "C", "C", "C", "C", "C", "C", "C", "C", "C", "C", "C", "C", "C", "C", "C", "C", "C", "C", "C", "C", "C", "C", "C", "C", "C", "C", "C", "C", "C", "C", "C", "C", "C", "C", "C", "C", "C", "C", "C", "C", "C", "C", "C", "C", "C", "C", "C", "C", "C", "C", "C", "C", "C", "C", "C", "C", "C", "C", "C", "C", "C", "C", "C", "C", "C", "C", "C", "C", "C", "C", "C", "C", "C", "C", "C", "C", "C", "C", "C", "C", "C", "C", "C", "C", "C", "C", "C", "C", "C", "C", "C", "C", "C", "C", "C", "C", "C", "C", "C", "C", "C", "C", "C", "C", "C", "C", "C", "C", "C", "C", "C", "C", "C", "C", "C", "C", "C", "C", "C", "C", "C", "C", "C", "C", "C", "C", "C", "C", "C", "C", "C", "C", "C", "C", "C", "C", "C", "C", "C", "C", "C", "C", "C", "C", "C", "C", "C", "C", "C", "C", "C", "C", "C", "C", "C", "C", "C", "C", "C", "C", "C", "C", "C", "C", "C", "C", "C", "C", "C", "C", "C", "C", "C", "C", "C", "F", "F", "F", "F", "F", "F", "F", "F", "F", "F", "F", "F", "Nb", "Nb", "Nb", "Nb", "Nb", "Nb", "Nb", "Nb", "Nb", "Nb", "Nb", "Nb", "Nb", "Nb", "Nb", "Nb", "Nb", "Nb", "Nb", "Nb", "Nb", "Nb", "Nb", "Nb", "Nb", "Nb", "Nb", "Nb"], "cartesian_positions_angstrom": [[0.008, 2.524, -16.638], [-5.028, 6.594, -16.638], [0.007, 5.577, -16.638], [-5.029, 3.544, -16.637], [-5.029, 0.492, -16.639], [-2.51, 1.507, -16.638], [-2.51, 4.559, -16.638], [1.27, 4.572, -14.417], [-1.253, 0.482, -14.417], [-6.282, 1.508, -14.421], [-1.255, 3.53, -14.424], [-1.253, 6.604, -14.422], [-3.769, 5.568, -14.416], [-3.769, 2.533, -14.416], [1.246, 4.879, -10.628], [-6.284, 1.298, -10.629], [-3.788, 4.868, -10.629], [-3.764, 1.302, -10.629], [-1.272, 4.856, -10.624], [-1.242, 1.304, -10.628], [-2.506, 3.15, -10.618], [-0.014, 6.721, -10.62], [-5.041, 6.718, -10.623], [-5.019, 3.149, -10.622], [-2.532, 6.714, -10.625], [0.005, 3.159, -10.616], [1.254, 5.372, -9.38], [-6.288, 1.806, -9.387], [-1.265, 5.367, -9.381], [-3.771, 1.806, -9.384], [-3.783, 5.37, -9.385], [-1.25, 1.806, -9.383], [-2.511, 2.638, -9.379], [0.007, 2.642, -9.378], [-0.007, 6.203, -9.381], [-5.029, 2.641, -9.38], [-5.04, 6.206, -9.382], [-2.523, 6.203, -9.384], [-6.294, 0.877, -8.19], [-3.777, 4.436, -8.19], [-3.777, 0.874, -8.188], [1.259, 4.438, -8.187], [-1.258, 0.876, -8.185], [-1.26, 4.432, -8.188], [-2.517, 0.012, -8.184], [0.002, 0.012, -8.185], [-5.038, 0.01, -8.188], [-2.52, 3.569, -8.185], [0.002, 3.574, -8.184], [-5.036, 3.573, -8.187], [1.258, 5.343, -6.929], [-3.777, 1.781, -6.929], [-1.26, 5.34, -6.93], [-1.257, 1.781, -6.927], [-3.777, 5.341, -6.93], [-6.293, 1.78, -6.93], [-5.035, 6.231, -6.928], [-2.519, 6.231, -6.93], [-0.002, 6.231, -6.926], [-5.036, 2.673, -6.93], [-2.517, 2.67, -6.927], [0.003, 2.672, -6.928], [-1.258, 0.891, -5.668], [-6.296, 0.891, -5.671], [1.259, 4.453, -5.67], [0.002, 3.559, -5.67], [-1.258, 4.451, -5.668], [-3.777, 4.452, -5.669], [-2.518, -0.001, -5.668], [-3.777, 0.891, -5.669], [-2.518, 3.559, -5.67], [-5.036, -0.002, -5.672], [-0.0, -0.004, -5.669], [-5.036, 3.559, -5.67], [-1.259, 1.778, -4.407], [-0.0, 2.671, -4.407], [-6.295, 1.777, -4.408], [0.001, 6.232, -4.407], [-5.037, 6.231, -4.406], [-3.777, 5.339, -4.407], [-1.258, 5.339, -4.407], [1.258, 5.337, -4.408], [-2.517, 6.232, -4.408], [-2.518, 2.671, -4.407], [-3.776, 1.778, -4.407], [-5.036, 2.67, -4.408], [-2.518, 0.0, -3.147], [-1.259, 4.451, -3.147], [-2.518, 3.561, -3.147], [-3.777, 0.89, -3.147], [-7.553, 0.0, -3.147], [1.259, 4.451, -3.147], [0.0, 3.561, -3.147], [-1.259, 0.89, -3.147], [-5.036, 0.0, -3.147], [-3.777, 4.451, -3.147], [-5.036, 3.561, -3.147], [-6.294, 0.89, -3.147], [-1.259, 1.78, -1.888], [0.0, 6.231, -1.888], [-1.259, 5.341, -1.888], [-2.518, 2.67, -1.888], [-6.294, 1.78, -1.888], [-5.036, 6.231, -1.888], [1.259, 5.341, -1.888], [0.0, 2.67, -1.888], [-3.777, 1.78, -1.888], [-2.518, 6.231, -1.888], [-3.777, 5.341, -1.888], [-5.036, 2.67, -1.888], [0.0, 3.561, -0.629], [-1.259, 0.89, -0.629], [-2.518, 0.0, -0.629], [-1.259, 4.451, -0.629], [-5.036, 3.561, -0.629], [-6.294, 0.89, -0.629], [0.0, 0.0, -0.629], [1.259, 4.451, -0.629], [-2.518, 3.561, -0.629], [-3.777, 0.89, -0.629], [-5.036, 0.0, -0.629], [-3.777, 4.451, -0.629], [1.259, 5.341, 0.629], [0.0, 2.67, 0.629], [-1.259, 1.78, 0.629], [0.0, 6.231, 0.629], [-3.777, 5.341, 0.629], [-5.036, 2.67, 0.629], [-6.294, 1.78, 0.629], [-5.036, 6.231, 0.629], [-1.259, 5.341, 0.629], [-2.518, 2.67, 0.629], [-3.777, 1.78, 0.629], [-2.518, 6.231, 0.629], [-7.553, 0.0, 1.888], [1.259, 4.451, 1.888], [0.0, 3.561, 1.888], [-1.259, 0.89, 1.888], [-5.036, 0.0, 1.888], [-3.777, 4.451, 1.888], [-5.036, 3.561, 1.888], [-6.294, 0.89, 1.888], [-2.518, 0.0, 1.888], [-1.259, 4.451, 1.888], [-2.518, 3.561, 1.888], [-3.777, 0.89, 1.888], [-6.294, 1.78, 3.147], [-5.036, 6.231, 3.147], [1.259, 5.341, 3.147], [0.0, 2.67, 3.147], [-3.777, 1.78, 3.147], [-2.518, 6.231, 3.147], [-3.777, 5.341, 3.147], [-5.036, 2.67, 3.147], [-1.259, 1.78, 3.147], [0.0, 6.231, 3.147], [-1.259, 5.341, 3.147], [-2.518, 2.67, 3.147], [-5.034, -0.002, 4.408], [-3.776, 0.893, 4.41], [-2.517, 3.559, 4.407], [-1.258, 4.453, 4.41], [-0.0, 3.558, 4.41], [-0.002, -0.003, 4.41], [1.258, 4.454, 4.41], [-3.776, 4.453, 4.409], [-2.518, -0.002, 4.408], [-1.26, 0.894, 4.41], [-6.294, 0.892, 4.409], [-5.036, 3.56, 4.408], [-2.518, 2.674, 5.667], [-3.776, 1.782, 5.673], [-0.0, 6.233, 5.668], [-5.036, 2.672, 5.667], [-0.001, 2.672, 5.67], [-6.295, 1.779, 5.673], [-5.037, 6.233, 5.67], [-1.259, 1.782, 5.674], [-2.516, 6.233, 5.667], [-3.777, 5.343, 5.671], [1.258, 5.341, 5.674], [-1.258, 5.342, 5.673], [-5.036, 3.573, 6.924], [-2.518, 3.573, 6.924], [-2.517, 0.008, 6.925], [0.0, 3.572, 6.926], [-0.002, 0.012, 6.926], [-5.035, 0.01, 6.924], [-3.775, 0.874, 6.936], [-3.778, 4.438, 6.936], [-1.261, 0.877, 6.94], [-6.294, 0.875, 6.938], [-1.259, 4.436, 6.938], [1.258, 4.437, 6.939], [0.004, 6.206, 8.117], [-2.515, 6.206, 8.117], [-5.039, 2.643, 8.114], [-5.035, 6.211, 8.119], [-2.52, 2.648, 8.115], [-0.003, 2.648, 8.118], [-3.776, 5.378, 8.132], [1.263, 5.374, 8.137], [-1.255, 5.374, 8.138], [-3.778, 1.813, 8.134], [-1.262, 1.815, 8.139], [-6.299, 1.814, 8.134], [0.012, 6.757, 9.339], [-2.515, 6.759, 9.34], [-5.042, 3.194, 9.338], [0.001, 3.198, 9.341], [-2.522, 3.202, 9.336], [-5.033, 6.763, 9.341], [-3.772, 4.916, 9.398], [1.265, 4.91, 9.401], [-3.791, 1.352, 9.403], [-6.306, 1.345, 9.396], [-1.264, 1.35, 9.406], [-1.26, 4.905, 9.405], [1.211, 6.009, 12.751], [-6.343, 2.962, 12.769], [-1.304, 1.927, 12.752], [-3.827, 7.014, 12.775], [-3.824, 3.969, 12.766], [-1.299, 4.993, 12.761], [-3.818, 0.937, 12.764], [-5.082, 4.989, 14.969], [-0.047, 0.919, 14.97], [-0.048, 3.974, 14.97], [-5.081, 1.938, 14.972], [-0.046, 7.027, 14.968], [-2.562, 2.956, 14.97], [-2.562, 6.008, 14.972], [-6.339, 2.96, 17.32], [1.214, 6.008, 17.318], [-1.306, 4.99, 17.319], [-3.822, 3.972, 17.322], [-1.306, 1.936, 17.318], [-3.823, 0.921, 17.321], [-3.823, 7.027, 17.32], [-0.046, 3.975, 19.628], [-0.047, 7.024, 19.628], [-2.564, 6.008, 19.63], [-5.082, 4.991, 19.629], [-2.564, 2.956, 19.63], [-5.083, 1.938, 19.629], [-0.045, 0.924, 19.628]]}}], "notes_on_the_results": {"notes": ["the relaxation of cells 2 and 3 stopped before it had settled, so those values aren't a fully relaxed interface's", "at electron barriers under 0.36 eV the Fermi level is inside r²SCAN's own conduction band, whose electrons may hold the barrier up"]}, "run_times": ["structure search with the learned potential PET-MAD, 4 runs (108 to 246 atoms): 897 to 2,165 s each on 16 vCPUs (AMD EPYC).", "r²SCAN relaxation in our DFT code, 3 runs (208 to 246 atoms): 531 to 871 s each on 16 vCPUs (AMD EPYC, Intel Xeon).", "r²SCAN single point in our DFT code, 3 runs (208 to 246 atoms): 584 to 945 s each on 16 vCPUs (AMD EPYC, Intel Xeon)."]}